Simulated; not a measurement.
{"formula": "C22H36N4O12", "space_group": "P-1", "property": "band gap", "method": {"name": "HSE06, without phonons or spin–orbit coupling, but for the values that name the coupling", "program": "dft", "known_error": "In our tests on crystals of molecules or rare-gas atoms, HSE06's gap was 2 to 4.6 eV narrower than our G₀W₀'s and 3.8 narrower than one measured band gap, though 0.3 above one edge of absorption."}, "notes": ["Coordinates of k are in the reciprocal axes of the conventional cell."], "structure": {"cell": {"a": 6.67, "b": 8.684, "c": 11.016, "alpha": 102.12, "beta": 90.93, "gamma": 92.61}, "sites": [["C", "2i", 0.0017, 0.3184, 0.1277], ["C", "2i", 0.075, 0.4998, 0.5407], ["C", "2i", 0.0961, 0.5311, 0.875], ["C", "2i", 0.0921, 0.0669, 0.6421], ["C", "2i", 0.1518, 0.3091, 0.207], ["C", "2i", 0.2441, 0.6195, 0.5569], ["C", "2i", 0.2447, 0.1585, 0.2151], ["C", "2i", 0.2844, 0.0822, 0.8382], ["C", "2i", 0.4241, 0.1902, 0.9316], ["C", "2i", 0.4271, 0.1968, 0.672], ["C", "2i", 0.4317, 0.6962, 0.236], ["H", "2i", 0.0449, 0.9543, 0.3104], ["H", "2i", 0.0563, 0.7873, 0.937], ["H", "2i", 0.0597, 0.1354, 0.5724], ["H", "2i", 0.0733, 0.4149, 0.6001], ["H", "2i", 0.1434, 0.0578, 0.881], ["H", "2i", 0.1563, 0.9559, 0.5995], ["H", "2i", 0.1664, 0.2692, 0.7718], ["H", "2i", 0.2086, 0.4144, 0.2717], ["H", "2i", 0.2903, 0.6762, 0.2792], ["H", "2i", 0.3075, 0.6819, 0.0591], ["H", "2i", 0.3054, 0.869, 0.15], ["H", "2i", 0.3527, 0.9714, 0.7982], ["H", "2i", 0.3536, 0.2998, 0.9712], ["H", "2i", 0.389, 0.2541, 0.5962], ["H", "2i", 0.4652, 0.1314, 1.0059], ["H", "2i", 0.4889, 0.6895, 0.6539], ["H", "2i", 0.4925, 0.0843, 0.6334], ["H", "2i", 0.4978, 0.5833, 0.2005], ["O", "2i", 0.0249, 0.406, 0.804], ["O", "2i", 0.1887, 0.0343, 0.1382], ["O", "2i", 0.2465, 0.5371, 0.9467], ["O", "2i", 0.2522, 0.7284, 0.5023], ["O", "2i", 0.3832, 0.5964, 0.6373], ["O", "2i", 0.3748, 0.1637, 0.3014], ["N", "2i", 0.2384, 0.161, 0.7336], ["N", "2i", 0.3888, 0.7673, 0.1276]], "relaxed_in": "r²SCAN+rVV10", "starting_structure": "a measured one from the Crystallography Open Database"}, "values": {"band_gap_eV": 4.24, "gap_type": "indirect, but nearly direct", "valence_top_at": "zone-boundary point k = (0.5, −0.5, 0.5)", "conduction_bottom_at": "zone-boundary point k = (0.5, 0, −0.5)", "least_direct_gap_eV": 4.26, "least_direct_gap_at": "zone-boundary point k = (0.5, −0.5, 0.5)", "band_gap_with_spin_orbit_eV": 4.24}, "ground_state": {"method": "r²SCAN+rVV10", "program": "dft", "energy_above_hull_meV_per_atom": 164, "band_gap_eV": 2.97, "magnetic_order": "none"}, "notes_on_the_results": {"notes": ["Spin–orbit coupling doesn't change the gap in r²SCAN on this structure, and so is taken not to change HSE06's."]}, "run_times": {"this_property": ["HSE06 single point with band energies (74 atoms, 18 k-points, bands at 6 k-points): 43 s on 32 vCPUs (Intel Xeon).", "r²SCAN single point, 2 runs (74 atoms): 10 s (18 k-points) and 13 s (72 k-points) on 16 vCPUs.", "r²SCAN single point with band energies, 3 runs (74 atoms, 18 k-points): from 8 s (bands at 30 k-points) to 27 s (bands at 96 k-points) on 16 vCPUs, summing to 51 s.", "r²SCAN+SOC single point with band energies (74 atoms, 18 k-points, with a search for the band edges over many further k-points): 21 s on 16 vCPUs (AMD EPYC).", "Together these used 48 vCPU-minutes.", "Of these, the runs added for a study of the band edges with spin–orbit coupling (methods run: r²SCAN, r²SCAN+SOC) used 25 vCPU-minutes.", "A calculation may also rest on runs that weren't added for it."]}}